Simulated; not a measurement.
{"formula": "NaLaMgH6", "space_group": "P3", "property": "effective masses", "method": {"name": "r²SCAN without spin–orbit coupling or phonons, as the bare bands' conductivity masses, averaged over each edge's carriers at 300 K", "program": "The DFT code and BoltzTraP2 26.3.1", "known_error": "In our tests against HSE06 with spin–orbit coupling, r²SCAN's mean masses were 8% off for the electrons of 12 semiconductors and 13% off for the holes of nine, which were mostly too light."}, "notes": ["A carrier's mass is the harmonic mean over directions.", "The distance to the next band is the least at one k-point, among the states within 0.1 eV of the edge.", "Coordinates of k are in the reciprocal axes of the conventional cell.", "The remaining notes are on the crystal's structure and ground state.", "The gap in r²SCAN is typically 20 to 30% too narrow, by our tests."], "caution": "Some of these results are doubtful; see the notes after them.", "structure": {"cell": {"a": 5.387, "c": 3.968}, "sites": [["Na", "1a", 0, 0, 0], ["La", "1b", "1/3", "2/3", 0.4764], ["Mg", "1c", "2/3", "1/3", 0.7969], ["H", "3d", 0.0463, 0.4586, 0.975], ["H", "3d", 0.3339, 0.2243, 0.5032]], "relaxed_in": "r²SCAN", "starting_structure": "a calculated one, made by putting other elements into a structure from the Materials Project or the Crystallography Open Database and relaxing it with the learned potential PET-OMat"}, "values": {"electron_mass_mₑ": 1.6, "electron_masses_by_direction_mₑ": {"in the ab plane": 1.4, "along c": 2.8}, "electron_density_of_states_mass_mₑ": 4.9, "effective_density_of_conduction_states_at_300_K_per_cm3": 2.8e+20, "conduction_bottom_at": "near k = (0.01, 0.48, 0.45)", "distance_to_the_next_conduction_band_eV": 0.3, "hole_mass_mₑ": 0.93, "hole_masses_by_direction_mₑ": {"in the ab plane": 3.4, "along c": 0.38}, "hole_density_of_states_mass_mₑ": 3.5, "effective_density_of_valence_states_at_300_K_per_cm3": 1.7e+20, "valence_top_at": "near k = (0.33, 0.33, 0.01)", "distance_to_the_next_valence_band_eV": 0.15}, "ground_state": {"method": "r²SCAN", "program": "dft", "energy_above_hull_meV_per_atom": 24, "magnetic_order": "none"}, "notes_on_the_results": {"notes": ["HSE06 puts the conduction bottom near k = (0.5, 0, 0.25), so the electrons' masses may differ from these."]}, "run_times": {"this_property": ["r²SCAN single point with band energies, 2 runs (9 atoms, 96 k-points): 8 s (bands at 1 k-point) and 10 s (bands at 102 k-points) on 4 vCPUs (Intel Xeon).", "r²SCAN single point with band energies, 4 runs (9 atoms, 96 k-points): from 5 s (bands at 266 k-points) to 6 s (bands at 286 k-points) on 16 vCPUs (Intel Xeon), summing to 21 s.", "BoltzTraP2, band interpolation and Boltzmann transport (9 atoms, 5 bands, 614 irreducible k-points): 8 s on 4 vCPUs (AMD EPYC).", "Together these used 7.3 vCPU-minutes."]}}